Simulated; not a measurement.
{"formula": "Fe2Pt", "space_group": "P6_3/mmc", "property": "electric field gradients and quadrupole couplings", "method": {"name": "r²SCAN", "program": "dft", "known_error": "These runs use the DFT code's usual PAW data, as the ground state did."}, "notes": ["The gradients are for atoms at rest. Vzz is the tensor's principal value of largest size. A site's number counts its element's sites in the structure's order.", "Spin–orbit coupling is left out, which can move the gradients at and beside Pt. In our tests it moved some heavy elements' by next to nothing, and Bi's in Bi₂Se₃ by over half.", "We haven't compared a gradient at Pt with measurement, so the known error doesn't cover it.", "The gradients are those of the magnetic state, whose order, uneven filling of the orbitals or slight distortion can give a site a gradient or an asymmetry that the structure's symmetry forbids. Where it makes a site's atoms differ, the largest is given.", "The remaining notes are on the crystal's structure and ground state.", "r²SCAN puts the magnetic metals Cr, Fe and Co too low in energy beside many of their compounds, so one that has been made can seem unstable, most of all where that element is among its competing phases.", "r²SCAN can give a metal moments that are too large, or that the real one lacks, and can choose the wrong order."], "caution": "Some of these results are doubtful; see the notes after them.", "values": {"sites": {"Fe1": {"Vzz_1e21_V_per_m2": -8.89, "asymmetry": 0.0}, "Fe2": {"Vzz_1e21_V_per_m2": -7.22, "asymmetry": 0.35}, "Pt": {"Vzz_1e21_V_per_m2": 1.25, "asymmetry": 0.0, "Vzz_axis": "along c (towards a neighbouring Pt)"}}}, "structure": {"cell": {"a": 4.805, "c": 7.772}, "sites": [["Fe", "2a", 0, 0, 0], ["Fe", "6h", 0.1683, 0.3366, 0.25], ["Pt", "4f", "1/3", "2/3", 0.5603]], "relaxed_in": "r²SCAN", "starting_structure": "a calculated one from the Alexandria database"}, "ground_state": {"method": "r²SCAN", "program": "dft", "energy_above_hull_meV_per_atom": 121, "magnetic_order": "ferromagnetic"}, "notes_on_the_results": {"notes": ["By Löwdin's projections in the DFT code, Pt's d orbitals hold 9.06 electrons, and dxy + dx²−y² − (dxz + dyz)/2 − dz² is +0.01, with z along the axis of Vzz. These counts move charge from anions to cations, so they compare only between sites with like neighbours, and to about 0.03 electron. A positive imbalance makes Vzz more positive, but uneven p orbitals, which aren't counted, often outweigh it.", "The gradient at Pt is what is left of large parts that cancel.", "At Fe1 and Fe2, a coarser mesh of k-points may change the gradient by up to a quarter, or by 0.04 × 10²¹ V/m² where it is small.", "The remaining notes are on the crystal's structure and ground state.", "Another structure of this formula, one from Alexandria in space group I4_1/amd, lies 86 meV per atom below the crystal."]}, "run_times": {"this_property": ["r²SCAN single point with electric field gradients (12 atoms, 1,352 k-points, spin-polarised): 2.1 min on 4 vCPUs (Intel Xeon).", "r²SCAN single point with electric field gradients on a coarser k-mesh as a check (12 atoms, 700 k-points, spin-polarised): 60 s on 4 vCPUs (Intel Xeon).", "r²SCAN single point (12 atoms, 700 k-points, spin-polarised): 54 s on 16 vCPUs (Intel Xeon).", "Together these used 27 vCPU-minutes."]}}